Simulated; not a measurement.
{"series": "Guests put into the same voids of amorphous Zr₄₁Si₁₁N₄₈, in which only the guest changes", "guest": "V", "host": "amorphous Zr₄₁Si₁₁N₄₈", "what": "One extra V atom, put in turn into each cell's roomiest void and the roomiest that lies 4.5 Å or more from that, and the lowest way that was found out of the place in which it comes to rest. That can be the site of a host atom, which it has pushed away. These are single hops, often uphill or with neighbours moving too, and not a path across the film.", "method": "Plane-wave PAW DFT in our DFT code, in neutral cells at the host's own lattice, with a Gaussian smearing of 0.1 eV and no vibrational terms. r²SCAN relaxed the atoms to about 0.025 eV/Å, and ran climbing-image elastic bands to 0.06, at the one k-point (¼, ¼, ¼) and without the program's default test that a top has only one unstable direction. Its energies are single points with a search for lower electronic states, on a shifted 2×2×2 mesh, with a smooth cutoff centred on 510 eV, and are extrapolated to no smearing. PBEsol and RPBE have the same structures, scaled to the host's volume in that functional, with no relaxation or search of their own, so a very low barrier can come out negative. They start from r²SCAN's state, or for a foreign guest from V to Ni afresh, with a moment on it.", "search": "The learned potential PET-MAD-S 1.6 let the guest fall, up to six times, to any lower state that it found within 2 Å or behind a barrier under 0.3 eV. It then pulled it in up to 16 directions until it rested in a well 2 Å or more away, and relaxed up to six of those paths. r²SCAN ran up to four of the lowest. From r²SCAN's start, another learned potential then made bands to up to 32 points around the guest, and r²SCAN ran up to three of the lowest. Where r²SCAN met a lower start, both searches proposed again from there, for up to six rounds in all. r²SCAN's lowest band from the last start that moves the guest 1.8 Å or more is given, with any that ends in a well preferred.", "definitions": "The solution energy is the cell's with the guest, less the host's and that of an atom of the guest's element. Where the host relaxed to a lower state once the guest was taken out, that state is the reference (host_settled_by_eV). The barrier is the path's top over its start, and the top over the element is the sum of those two. Any settling of the glass along the path counts in its top and end. An element's reference is its crystal, relaxed in each functional: body-centred cubic V. A rate is (kT/h) exp(−barrier/kT), with that prefactor assumed, for a guest that is already at the start. It ignores the hop back, and so is no rate of diffusion. Neighbours lie within 0.45 Å of the sum of the two covalent radii. Charges and volumes are Bader's, and are null where the program warned of unstable basins at or beside the guest, and for Be, whose charges proved erratic. Moments are Hirshfeld's, and in a host that is otherwise no magnet a small one on the cell alone may be an artefact. atoms_near lists those within 3.6 Å of the guest, by their x, y and z from it in Å. band is at the one k-point, and gives each image's distance of the guest from its start in Å, and its energy in eV. Of the other bands, an unfinished one was usually stopped as too high, so its top is no saddle, and one to no well ends under 0.05 eV below its top. band's_warnings are the program's own codes. estimated_change_at_a_relaxed_volume_eV comes from the pressures and the bulk modulus, and isn't included in any value.", "lab_check": "This missed its check. It rests on three loose measurements of Cu's activation energy, with a mark of 25% on average. The last probably includes the energy of solution, and our mean top over the element is 58% under it. We found no value that we could use for amorphous Ta–N, Ta–Si–N, Ti–Si–N, W–N or a carbide. In 32 scored cases in metallic glasses the same barrier was on average 53% off, and too low in all. So these single hops' barriers and rates shouldn't be taken for those of long-range diffusion. No solution energy was checked.", "known_errors": "Sites differ, so in nitrides and carbides a case's mean solution energy has a standard error of about 0.24 eV (34% of its typical size), and its mean barrier one of 0.23 eV (18%). In other hosts those are 0.16 eV (26%) and 0.18 eV (16%). A missed path leaves a barrier too high, and a missed site leaves a solution energy too high and usually its barrier too low. A settling of the glass that no run exposed counts as binding, and leaves a solution energy too low. The later rounds of the search lowered the first round's top by over 0.1 eV in 161 of 791 voids. In 5% of hops the motion across the top is chiefly the host's, so the barrier of the guest's own step may differ. In 15 cases, a search twice as hard from another seed moved 90 solution energies by a mean of 0.24 eV (31% of their mean size): 22 down and 14 up by over 0.1 eV, and at worst by 2.0. It moved 88 barriers by a mean of 0.29 eV (22% of their mean size): 22 down and 24 up by over 0.1 eV, and at worst by 2.5. It moved those 15 cases' mean barriers by a mean of 0.16 eV (12% of their mean size). Going from the one k-point to the mesh moved 1309 barriers of voids and vacancies by a mean of 0.05 eV (5% of their mean size), and a 3×3×3 mesh then moved 16 voids' barriers by a mean of 0.02 eV (1% of their mean size). VASP's r²SCAN, on the same structures, differed from 23 barriers by a mean of 0.005 eV (0.5% of their mean size). The test of a top's order left 13 voids' barriers unchanged, 12 of them in metallic glasses. Three more, in trial cells of nitrides, gave no comparison, as the repeat found a lower start. No larger cell was tried.", "the_host": {"cells": "3 periodic cells with no surface, chosen from four or five for a low energy and no strong Bragg peak, though so small a cell can be partly ordered or demixed. Learned potentials quenched them from the melt (NEP89, under 1 GPa, at about 100 and 500 K/ps; PET-MAD-S 1.6 at about 200 K/ps), with springs to keep hot anions from pairing. The learned PET-MAD-S 1.6 annealed each briefly and kept whichever of 430 or more local disturbances, swaps of unlike atoms among them, lowered it, and r²SCAN relaxed it to about zero stress. Such a glass can still settle further, and a deposited film can be more porous, less pure or crystalline.", "atoms_in_a_cell": {"N": 54, "Si": 12, "Zr": 46}, "in_r²SCAN_without_spin": {"density_g_cm3": 5.44, "one_cell's_rough_bulk_modulus_GPa": 140, "states_at_the_Fermi_level_per_eV_and_atom": 0.15}}, "over_the_voids": {"solution_energy_eV": {"count": 6, "mean": {"r²SCAN": 0.18, "PBEsol": -0.07, "RPBE": 0.36}, "r²SCAN's_range": [-0.83, 0.85], "r²SCAN's_standard_error": 0.27, "methods'_agreement_beyond_0.05_eV": {"on_each_member's_sign": {"agree": 5, "disagree": 1}, "on_each_pair's_order": {"agree": 13, "disagree": 2}}}, "barrier_eV": {"count": 6, "mean": {"r²SCAN": 1.16, "PBEsol": 1.33, "RPBE": 1.22}, "r²SCAN's_range": [1.87], "r²SCAN's_standard_error": 0.2, "methods'_agreement_beyond_0.05_eV": {"on_each_member's_sign": {"agree": 6, "disagree": 0}, "on_each_pair's_order": {"agree": 13, "disagree": 2}}}, "top_over_the_element_eV": {"count": 6, "mean": {"r²SCAN": 1.34, "PBEsol": 1.26, "RPBE": 1.58}, "r²SCAN's_range": [0.64, 2.05], "r²SCAN's_standard_error": 0.22, "methods'_agreement_beyond_0.05_eV": {"on_each_member's_sign": {"agree": 6, "disagree": 0}, "on_each_pair's_order": {"agree": 11, "disagree": 3, "too_close_to_tell": 1}}}}, "voids": [{"cell": 1, "solution_energy_eV": {"r²SCAN": 0.85, "PBEsol": 0.67, "RPBE": 1.17}, "barrier_eV": {"r²SCAN": 1.08, "PBEsol": 1.33, "RPBE": 1.07}, "top_over_the_element_eV": {"r²SCAN": 1.92, "PBEsol": 2.0, "RPBE": 2.24}, "end_over_start_eV": {"r²SCAN": 0.69, "PBEsol": 0.79, "RPBE": 0.59}, "log10_of_the_hop's_rate_per_s": {"100 °C": {"r²SCAN": -1.7, "PBEsol": -5.1, "RPBE": -1.6, "spread": 3.5}, "400 °C": {"r²SCAN": 5.1, "PBEsol": 3.2, "RPBE": 5.1, "spread": 1.9}}, "in_r²SCAN": {"start's_distance_from_the_void_Å": 0.9, "at_the_start": {"neighbours": {"N": {"count": 5, "shortest_Å": 2.09, "mean_Å": 2.2}, "Zr": {"count": 8, "shortest_Å": 2.65, "mean_Å": 3.05}}, "charge_e": 1.06, "volume_Å³": 13.6, "moment_μB": 2.1, "cell's_moment_μB": 2.9, "moment's_size_in_each_method_μB": {"r²SCAN": 2.1, "PBEsol": 1.6, "RPBE": 1.8}, "atoms_near": "N -1.16 1.54 0.81; N 0.77 -1.00 1.70; N 1.66 -1.19 -0.79; N -1.65 -1.32 0.76; N -1.27 0.09 -1.99; Zr 0.17 -2.64 0.26; Zr -0.88 0.23 2.60; Zr 0.37 -1.17 -2.63; Zr -1.70 2.04 -1.29; Zr -2.52 -1.43 -1.01; N -0.91 -2.66 -1.64; Zr 2.93 0.45 -1.45; Zr 2.83 -0.84 1.48; Zr 0.21 3.22 1.19"}, "host_atoms_displaced_over_1_Å_at_the_start": {}, "rise_in_the_cell's_pressure_on_insertion_GPa": 0.05, "estimated_change_at_a_relaxed_volume_eV": {"solution_energy": 0.0, "barrier": 0.0}, "at_the_top": {"neighbours": {"N": {"count": 3, "shortest_Å": 2.11, "mean_Å": 2.22}, "Zr": {"count": 8, "shortest_Å": 2.72, "mean_Å": 3.15}}, "charge_e": 0.88, "volume_Å³": 15.3, "moment_μB": 2.8, "cell's_moment_μB": 3.9, "moment's_size_in_each_method_μB": {"r²SCAN": 2.8, "PBEsol": 2.4, "RPBE": 2.6}, "atoms_near": "N -1.50 0.77 1.27; N 1.35 -1.81 -0.19; N -1.62 -0.57 -1.48; Zr -2.22 1.36 -0.79; N -0.52 2.72 -0.38; Zr 0.05 -1.94 -2.08; Zr 2.75 -0.32 -0.89; Zr -0.17 2.49 1.80; N 0.54 -1.84 2.50; Si 1.19 0.69 -2.88; Zr -1.17 -0.64 2.91; Zr -0.16 -3.13 0.93; N -2.07 -2.17 1.44; Zr -2.81 -2.08 -0.40"}, "moving_most_across_the_top": "the guest", "at_the_end": {"neighbours": {"N": {"count": 2, "shortest_Å": 2.1, "mean_Å": 2.15}, "Si": {"count": 2, "shortest_Å": 2.43, "mean_Å": 2.64}, "Zr": {"count": 6, "shortest_Å": 2.58, "mean_Å": 2.97}}, "charge_e": 0.76, "volume_Å³": 14.5, "moment_μB": 2.2, "cell's_moment_μB": 2.9, "moment's_size_in_each_method_μB": {"r²SCAN": 2.2, "PBEsol": 1.5, "RPBE": 1.9}}, "jump_Å": 2.33, "neighbours_left_behind": 8, "other_atoms_that_moved_over_1_Å": [], "band": [[0.0, 0.0], [0.2, 0.18], [0.6, 0.68], [1.0, 1.09], [1.4, 0.95], [1.8, 0.89], [2.1, 0.84], [2.3, 0.74]], "band's_warnings": ["neb_electronic_states"], "other_bands'_tops_eV": ["1.09", "1.09", "1.21", "1.21 (unfinished)"], "moved_with_spin": true, "rise_in_the_cell's_pressure_from_start_to_top_GPa": 0.28}}, {"cell": 1, "solution_energy_eV": {"r²SCAN": 0.63, "PBEsol": 0.49, "RPBE": 0.81}, "barrier_eV": {"r²SCAN": 1.42, "PBEsol": 1.28, "RPBE": 1.46}, "top_over_the_element_eV": {"r²SCAN": 2.05, "PBEsol": 1.77, "RPBE": 2.26}, "end_over_start_eV": {"r²SCAN": 1.07, "PBEsol": 0.79, "RPBE": 1.06}, "log10_of_the_hop's_rate_per_s": {"100 °C": {"r²SCAN": -6.3, "PBEsol": -4.4, "RPBE": -6.8, "spread": 2.4}, "400 °C": {"r²SCAN": 2.5, "PBEsol": 3.6, "RPBE": 2.2, "spread": 1.4}}, "host_settled_by_eV": {"r²SCAN": 0.08}, "in_r²SCAN": {"start's_distance_from_the_void_Å": 1.8, "at_the_start": {"neighbours": {"N": {"count": 3, "shortest_Å": 1.99, "mean_Å": 2.1}, "Si": {"count": 2, "shortest_Å": 2.42, "mean_Å": 2.55}, "Zr": {"count": 6, "shortest_Å": 2.72, "mean_Å": 3.11}}, "charge_e": 0.8, "volume_Å³": 13.5, "moment_μB": 1.4, "cell's_moment_μB": 1.4, "moment's_size_in_each_method_μB": {"r²SCAN": 1.4, "PBEsol": 0.3, "RPBE": 0.8}, "atoms_near": "N 1.64 0.87 0.71; N 0.59 -1.36 -1.56; N -1.74 0.00 -1.28; Si -1.10 -0.87 1.97; Si -0.60 -0.56 -2.54; Zr 2.57 -0.71 -0.55; Zr -1.40 -2.38 -0.48; Zr 0.11 2.29 1.61; Zr -2.64 1.26 0.32; N 2.65 -2.18 0.82"}, "host_atoms_displaced_over_1_Å_at_the_start": {"Zr": 1}, "rise_in_the_cell's_pressure_on_insertion_GPa": 0.53, "estimated_change_at_a_relaxed_volume_eV": {"solution_energy": -0.01, "barrier": 0.01}, "at_the_top": {"neighbours": {"N": {"count": 2, "shortest_Å": 2.02, "mean_Å": 2.1}, "Si": {"count": 1, "shortest_Å": 2.33, "mean_Å": 2.33}, "Zr": {"count": 7, "shortest_Å": 2.83, "mean_Å": 3.23}}, "charge_e": 0.86, "volume_Å³": 14.3, "moment_μB": 2.2, "cell's_moment_μB": 2.9, "moment's_size_in_each_method_μB": {"r²SCAN": 2.2, "PBEsol": 1.8, "RPBE": 2.0}, "atoms_near": "N 1.86 0.75 -0.24; N -1.31 1.69 0.46; Si -0.89 -1.77 1.21; Zr 0.58 2.67 0.74; N -1.44 -0.22 -2.48; Zr -2.60 1.00 -1.05; Zr -0.95 -2.49 -1.54; Zr 2.43 -0.88 -1.70; N 1.24 1.70 2.42; Zr -2.70 0.43 2.17; Zr 1.50 -3.10 0.68"}, "moving_most_across_the_top": "the guest", "at_the_end": {"neighbours": {"N": {"count": 3, "shortest_Å": 1.92, "mean_Å": 2.1}, "Si": {"count": 1, "shortest_Å": 2.36, "mean_Å": 2.36}, "Zr": {"count": 7, "shortest_Å": 2.65, "mean_Å": 3.18}}, "charge_e": 0.99, "volume_Å³": 13.7, "moment_μB": 1.8, "cell's_moment_μB": 3.2, "moment's_size_in_each_method_μB": {"r²SCAN": 1.8, "PBEsol": 1.0, "RPBE": 1.5}}, "jump_Å": 2.07, "neighbours_left_behind": 5, "other_atoms_that_moved_over_1_Å": ["Zr 1.1", "N 1.0"], "band": [[0.0, 0.0], [0.1, 0.12], [0.2, 0.57], [0.3, 0.88], [0.5, 0.9], [0.6, 1.2], [1.1, 1.02], [1.1, 1.11], [1.4, 1.39], [1.8, 1.19], [2.1, 0.99]], "band's_warnings": ["neb_electronic_states"], "other_bands'_tops_eV": ["1.53 (unfinished)", "1.62 (unfinished)", "1.73 (unfinished)", "1.77 (unfinished)"], "proposed_paths_that_gave_no_band": 2, "moved_with_spin": true, "rise_in_the_cell's_pressure_from_start_to_top_GPa": -0.48}}, {"cell": 2, "solution_energy_eV": {"r²SCAN": -0.08, "PBEsol": -0.52, "RPBE": -0.05}, "barrier_eV": {"PBEsol": 1.01, "RPBE": 0.98}, "top_over_the_element_eV": {"r²SCAN": 0.64, "PBEsol": 0.5, "RPBE": 0.92}, "end_over_start_eV": {"PBEsol": 0.93, "RPBE": 0.87}, "log10_of_the_hop's_rate_per_s": {"100 °C": {"r²SCAN": 3.3, "PBEsol": -0.8, "RPBE": -0.3, "spread": 4.1}, "400 °C": {"r²SCAN": 7.8, "PBEsol": 5.6, "RPBE": 5.8, "spread": 2.2}}, "in_r²SCAN": {"start's_distance_from_the_void_Å": 1.8, "at_the_start": {"neighbours": {"N": {"count": 3, "shortest_Å": 1.95, "mean_Å": 2.04}, "Si": {"count": 2, "shortest_Å": 2.47, "mean_Å": 2.56}, "Zr": {"count": 5, "shortest_Å": 2.7, "mean_Å": 2.91}}, "charge_e": 1.17, "volume_Å³": 11.0, "moment_μB": 1.4, "cell's_moment_μB": 1.3, "moment's_size_in_each_method_μB": {"r²SCAN": 1.4, "PBEsol": 0.0, "RPBE": 0.4}, "atoms_near": "N -1.93 0.30 -0.10; N -0.31 -2.01 0.41; N 0.50 -0.18 -2.02; Si 2.06 -1.10 0.78; Si 0.84 2.46 0.59; Zr -0.88 1.68 -1.92; Zr 0.69 -2.31 -1.42; Zr 2.44 0.70 -1.23; Zr -2.25 -1.56 1.22; Zr -2.22 2.06 1.05"}, "host_atoms_displaced_over_1_Å_at_the_start": {}, "rise_in_the_cell's_pressure_on_insertion_GPa": 0.58, "estimated_change_at_a_relaxed_volume_eV": {"solution_energy": -0.01, "barrier": 0.01}, "at_the_top": {"neighbours": {"N": {"count": 2, "shortest_Å": 2.12, "mean_Å": 2.17}, "Si": {"count": 2, "shortest_Å": 2.5, "mean_Å": 2.53}, "Zr": {"count": 6, "shortest_Å": 2.8, "mean_Å": 3.19}}, "charge_e": 1.05, "volume_Å³": 12.3, "moment_μB": 2.1, "cell's_moment_μB": 2.3, "moment's_size_in_each_method_μB": {"r²SCAN": 2.1, "PBEsol": 1.3, "RPBE": 1.8}}, "moving_most_across_the_top": "the guest", "at_the_end": {"neighbours": {"N": {"count": 3, "shortest_Å": 2.15, "mean_Å": 2.24}, "Si": {"count": 2, "shortest_Å": 2.58, "mean_Å": 2.63}, "Zr": {"count": 6, "shortest_Å": 2.78, "mean_Å": 3.14}}, "charge_e": 1.09, "volume_Å³": 11.9, "moment_μB": 2.1, "cell's_moment_μB": 2.1, "moment's_size_in_each_method_μB": {"r²SCAN": 2.1, "PBEsol": 1.6, "RPBE": 1.9}}, "jump_Å": 2.15, "neighbours_left_behind": 5, "other_atoms_that_moved_over_1_Å": [], "band": [[0.0, 0.0], [0.3, 0.23], [0.7, 0.22], [0.8, 0.21], [1.1, 0.1], [1.4, 0.24], [1.8, 0.72], [2.1, 0.55]], "other_bands'_tops_eV": ["1.16", "1.25 (unfinished)", "1.51 (unfinished)", "1.51 (unfinished)"], "proposed_paths_that_gave_no_band": 1, "moved_with_spin": true, "rise_in_the_cell's_pressure_from_start_to_top_GPa": -0.77}}, {"cell": 2, "solution_energy_eV": {"r²SCAN": -0.2, "PBEsol": -0.31, "RPBE": 0.08}, "barrier_eV": {"r²SCAN": 1.35, "PBEsol": 1.56, "RPBE": 1.27}, "top_over_the_element_eV": {"r²SCAN": 1.15, "RPBE": 1.35}, "end_over_start_eV": {"r²SCAN": 0.77, "PBEsol": 0.72, "RPBE": 0.58}, "log10_of_the_hop's_rate_per_s": {"100 °C": {"r²SCAN": -5.4, "PBEsol": -8.1, "RPBE": -4.3, "spread": 3.8}, "400 °C": {"r²SCAN": 3.0, "PBEsol": 1.5, "RPBE": 3.6, "spread": 2.1}}, "in_r²SCAN": {"start's_distance_from_the_void_Å": 1.8, "at_the_start": {"neighbours": {"N": {"count": 4, "shortest_Å": 1.98, "mean_Å": 2.13}, "Si": {"count": 1, "shortest_Å": 2.6, "mean_Å": 2.6}, "Zr": {"count": 5, "shortest_Å": 2.9, "mean_Å": 3.01}}, "charge_e": 1.35, "volume_Å³": 11.1, "moment_μB": 1.9, "cell's_moment_μB": 2.4, "moment's_size_in_each_method_μB": {"r²SCAN": 1.9, "PBEsol": 1.4, "RPBE": 1.7}, "atoms_near": "N -0.55 -0.63 -1.80; N -1.60 0.97 0.84; N 0.95 1.75 -0.84; N -0.76 -2.12 0.62; Si 0.92 -0.58 2.37; Zr 0.18 -2.59 -1.28; Zr -2.64 -0.45 -1.27; Zr 0.18 1.97 2.24; Zr -1.40 2.63 -0.72; Zr -2.08 -1.08 2.05; Si 2.00 1.49 -2.30; N 2.13 -2.86 -0.32"}, "host_atoms_displaced_over_1_Å_at_the_start": {"Si": 1}, "rise_in_the_cell's_pressure_on_insertion_GPa": 0.1, "estimated_change_at_a_relaxed_volume_eV": {"solution_energy": 0.0, "barrier": -0.01}, "at_the_top": {"neighbours": {"N": {"count": 3, "shortest_Å": 1.91, "mean_Å": 2.07}, "Si": {"count": 2, "shortest_Å": 2.83, "mean_Å": 2.87}, "Zr": {"count": 6, "shortest_Å": 2.96, "mean_Å": 3.32}}, "charge_e": 1.42, "volume_Å³": 11.5, "moment_μB": 1.8, "cell's_moment_μB": 1.7, "moment's_size_in_each_method_μB": {"r²SCAN": 1.8, "PBEsol": 1.5, "RPBE": 1.7}}, "moving_most_across_the_top": "the guest", "at_the_end": {"neighbours": {"N": {"count": 3, "shortest_Å": 1.87, "mean_Å": 2.01}, "Si": {"count": 2, "shortest_Å": 2.42, "mean_Å": 2.53}, "Zr": {"count": 4, "shortest_Å": 2.94, "mean_Å": 3.06}}, "charge_e": 1.32, "volume_Å³": 11.8, "moment_μB": 1.6, "cell's_moment_μB": 1.7, "moment's_size_in_each_method_μB": {"r²SCAN": 1.6, "PBEsol": 0.9, "RPBE": 1.3}}, "jump_Å": 2.33, "neighbours_left_behind": 7, "other_atoms_that_moved_over_1_Å": ["N 1.1"], "band": [[0.0, 0.0], [0.1, 0.06], [0.3, 0.28], [0.6, 0.7], [1.1, 1.18], [1.6, 1.42], [2.0, 1.37], [2.2, 1.03], [2.2, 0.84], [2.3, 0.75]], "other_bands'_tops_eV": ["1.44", "1.44", "1.44", "1.44", "1.90 (unfinished)", "2.73 (unfinished)"], "moved_with_spin": true, "rise_in_the_cell's_pressure_from_start_to_top_GPa": 0.48}}, {"cell": 3, "solution_energy_eV": {"r²SCAN": -0.83, "PBEsol": -0.94, "RPBE": -0.52}, "barrier_eV": {"r²SCAN": 1.87, "PBEsol": 2.0, "RPBE": 1.92}, "top_over_the_element_eV": {"r²SCAN": 1.05, "PBEsol": 1.06, "RPBE": 1.39}, "end_over_start_eV": {"r²SCAN": 1.67, "PBEsol": 1.62, "RPBE": 1.63}, "log10_of_the_hop's_rate_per_s": {"100 °C": {"r²SCAN": -12.4, "PBEsol": -14.2, "RPBE": -13.0, "spread": 1.8}, "400 °C": {"r²SCAN": -0.9, "PBEsol": -1.9, "RPBE": -1.2, "spread": 1.0}}, "host_settled_by_eV": {"r²SCAN": 0.12}, "in_r²SCAN": {"start's_distance_from_the_void_Å": 1.6, "at_the_start": {"neighbours": {"N": {"count": 3, "shortest_Å": 1.93, "mean_Å": 2.01}, "Si": {"count": 3, "shortest_Å": 2.46, "mean_Å": 2.66}, "Zr": {"count": 7, "shortest_Å": 2.71, "mean_Å": 3.22}}, "charge_e": 1.22, "volume_Å³": 10.7, "moment_μB": 1.5, "cell's_moment_μB": 2.1, "moment's_size_in_each_method_μB": {"r²SCAN": 1.5, "PBEsol": 0.7, "RPBE": 1.1}, "atoms_near": "N -0.12 -0.15 1.92; N 1.20 -0.58 -1.46; N -1.66 -0.84 -1.00; Si 2.44 0.14 -0.33; Si 0.15 2.55 -0.20; Zr -2.15 1.28 -1.04; Si -1.10 -1.51 2.28; Zr -1.31 1.80 2.23; Zr -0.56 -1.28 -2.84; Zr 1.85 0.97 2.41; Zr 1.39 1.49 -2.48; N -1.13 -3.03 1.35; Zr 2.03 -2.60 -1.23; N -3.07 1.53 0.88"}, "host_atoms_displaced_over_1_Å_at_the_start": {"N": 1}, "rise_in_the_cell's_pressure_on_insertion_GPa": 0.59, "estimated_change_at_a_relaxed_volume_eV": {"solution_energy": -0.02, "barrier": -0.01}, "at_the_top": {"neighbours": {"N": {"count": 6, "shortest_Å": 2.04, "mean_Å": 2.29}, "Si": {"count": 1, "shortest_Å": 3.05, "mean_Å": 3.05}, "Zr": {"count": 5, "shortest_Å": 2.75, "mean_Å": 2.86}}, "charge_e": 1.39, "volume_Å³": 10.3, "moment_μB": 2.1, "cell's_moment_μB": 2.4, "moment's_size_in_each_method_μB": {"r²SCAN": 2.1, "PBEsol": 1.1, "RPBE": 1.6}, "atoms_near": "N -0.74 -0.45 1.85; N -1.45 1.44 -0.63; N 0.74 -0.59 -1.99; N 1.77 -1.22 0.66; N 1.41 1.91 -0.74; N -1.97 -1.64 -0.58; Zr -0.18 1.26 -2.44; Zr 2.63 0.10 -0.80; Zr -2.81 0.35 0.34; Zr -0.02 -2.52 -1.54; Zr 0.46 -2.23 1.96; Si -0.66 1.11 2.76; N 0.36 2.43 2.45"}, "moving_most_across_the_top": "the guest", "at_the_end": {"neighbours": {"N": {"count": 5, "shortest_Å": 2.01, "mean_Å": 2.15}, "Zr": {"count": 5, "shortest_Å": 2.79, "mean_Å": 2.84}}, "charge_e": 1.36, "volume_Å³": 10.1, "moment_μB": 1.9, "cell's_moment_μB": 2.0, "moment's_size_in_each_method_μB": {"r²SCAN": 1.9, "PBEsol": 1.1, "RPBE": 1.5}}, "jump_Å": 2.99, "neighbours_left_behind": 9, "other_atoms_that_moved_over_1_Å": [], "band": [[0.0, 0.0], [0.4, 0.27], [1.0, 0.66], [1.3, 0.95], [1.7, 1.06], [2.1, 1.56], [2.6, 1.9], [3.0, 1.67]], "band's_warnings": ["neb_electronic_states"], "other_bands'_tops_eV": ["2.03", "2.12", "2.52 (unfinished)", "2.84 (unfinished)"], "moved_with_spin": true, "rise_in_the_cell's_pressure_from_start_to_top_GPa": 0.16}}, {"cell": 3, "barrier_eV": {"PBEsol": 0.81, "RPBE": 0.63}, "end_over_start_eV": {"PBEsol": 0.17, "RPBE": 0.07}, "log10_of_the_hop's_rate_per_s": {"100 °C": {"r²SCAN": 5.6, "PBEsol": 2.0, "RPBE": 4.3, "spread": 3.6}, "400 °C": {"r²SCAN": 9.1, "PBEsol": 7.1, "RPBE": 8.4, "spread": 2.0}}, "host_settled_by_eV": {"r²SCAN": 0.3}, "in_r²SCAN": {"start's_distance_from_the_void_Å": 4.3, "at_the_start": {"neighbours": {"N": {"count": 4, "shortest_Å": 2.01, "mean_Å": 2.16}, "Si": {"count": 2, "shortest_Å": 2.43, "mean_Å": 2.56}, "Zr": {"count": 6, "shortest_Å": 2.51, "mean_Å": 2.91}}, "charge_e": 0.98, "volume_Å³": 10.6, "moment_μB": 0.0, "atoms_near": "N -0.70 0.78 1.71; N 0.81 0.23 -1.94; N 1.77 -1.23 0.26; N 1.50 1.74 0.45; Si -1.73 -1.62 -0.52; Zr 1.51 0.20 2.00; Zr -1.29 1.05 -2.08; Si 2.10 -0.82 -1.46; Zr -0.35 2.78 0.64; Zr 0.57 -2.96 -0.49; Zr -1.39 -1.26 2.50; Zr 1.71 2.23 -1.60; N -1.77 2.84 -0.84"}, "host_atoms_displaced_over_1_Å_at_the_start": {}, "rise_in_the_cell's_pressure_on_insertion_GPa": 0.31, "estimated_change_at_a_relaxed_volume_eV": {"solution_energy": 0.0, "barrier": 0.0}, "at_the_top": {"neighbours": {"N": {"count": 3, "shortest_Å": 1.96, "mean_Å": 2.2}, "Si": {"count": 1, "shortest_Å": 2.48, "mean_Å": 2.48}, "Zr": {"count": 7, "shortest_Å": 2.64, "mean_Å": 3.09}}, "charge_e": 0.9, "volume_Å³": 13.0, "moment_μB": 2.1, "cell's_moment_μB": 2.4, "moment's_size_in_each_method_μB": {"r²SCAN": 2.1, "PBEsol": 1.3, "RPBE": 1.8}}, "moving_most_across_the_top": "the guest", "at_the_end": {"neighbours": {"N": {"count": 3, "shortest_Å": 1.87, "mean_Å": 2.05}, "Si": {"count": 1, "shortest_Å": 2.51, "mean_Å": 2.51}, "Zr": {"count": 7, "shortest_Å": 2.65, "mean_Å": 3.05}}, "charge_e": 0.93, "volume_Å³": 13.2, "moment_μB": 2.1, "cell's_moment_μB": 2.8, "moment's_size_in_each_method_μB": {"r²SCAN": 2.1, "PBEsol": 1.4, "RPBE": 1.8}}, "jump_Å": 2.02, "neighbours_left_behind": 6, "other_atoms_that_moved_over_1_Å": [], "band": [[0.0, 0.0], [0.6, 0.35], [1.0, 0.29], [1.4, 0.49], [1.8, 0.23], [2.0, 0.08], [2.0, -0.22]], "other_bands'_tops_eV": ["0.49", "0.57", "0.79", "0.81 (unfinished)"], "moved_with_spin": true, "rise_in_the_cell's_pressure_from_start_to_top_GPa": 0.31}}], "run_times": ["a search for paths on the learned potential PET-MAD-S 1.6 (113 atoms): 4,099 s on 16 vCPUs (AMD EPYC).", "r²SCAN relaxations and elastic bands in our DFT code, for a guest in a void, 14 runs (113 atoms): 88 to 394 s each on one H100.", "searches for saddles and their ends with a learned potential, and not DFT, 7 runs (113 atoms): 39 to 146 s each on one shared H100.", "searches for lower electronic states, and single points in r²SCAN, PBEsol and RPBE, in our DFT code, 9 runs (112 to 113 atoms): 26 to 96 s each on one H100.", "a search for paths on the learned potential PET-MAD-S 1.6 (113 atoms): 2,097 s on 4 vCPUs (AMD EPYC).", "r²SCAN relaxation of an element's crystal in our DFT code (1 atoms): 10 s on 8 vCPUs (AMD EPYC).", "PBEsol relaxation of an element's crystal in our DFT code (1 atoms): 8 s on 8 vCPUs (AMD EPYC).", "RPBE relaxation of an element's crystal in our DFT code (1 atoms): 8 s on 8 vCPUs (AMD EPYC).", "searches for lower electronic states, and single points in r²SCAN, PBEsol and RPBE, in our DFT code, 3 runs (112 atoms): 25 to 44 s each on one H200."]}